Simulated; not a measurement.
{"material": "Eu on AlAs(001)", "family": "semiconductors under one contact", "design": {"semiconductor": "AlAs", "face": "(001)", "contact": "Eu"}, "name": "Eu on AlAs(001)", "semiconductor": "AlAs", "semiconductor_face": "(001)", "contact": "Eu", "contact_structure": "bcc", "contact_space_group": "Im-3m", "spin": "collinear, started from parallel moments", "terminating_element": null, "segregated_element": null, "method": "Periodic cells of alternating semiconductor and contact, each with two interfaces and its own orientation of the contact, which takes the strain. The learned potential PET-MAD chose each cell's endings and arrangement. Our DFT code then relaxed all but the semiconductor's middle in r²SCAN (PAW, 480 eV). That build's own runs of the bulk crystals set its energies and levels against tables of the crystals' lattices, energies of formation and HSE06 band edges. Those tables and the comparison with measurements were made beforehand, with older builds of our DFT code. A barrier joins r²SCAN's Fermi level to the bulk's HSE06 band edges through the electrostatic potential in that middle, with spin–orbit coupling in the valence edge. It and the interface energy are means of the cell's two interfaces. The interface energy is against the bulk semiconductor and the strained contact, whose strain energy is r²SCAN's, at the chemical potentials given, which are in the middle of any range that is left free, and against the pure element for any added atoms. What any stress in that crystal adds to their difference is taken out. The comparison with measurements doesn't test that strain energy. The interface energy with no reservoir has each cell at the potentials that favour it least, of those that the two crystals allow. A relaxation has settled once its forces are under 0.12 eV/Å and the next step promises under 0.03 eV, or once they are under 0.35 eV/Å and two steps have gained under 0.03 eV.", "check_against_measurements": {"summary": "The calculated electron barriers were compared with 84 published values, for cleanly laid metals and a few silicides on 16 semiconductors, and their difference between two semiconductors under one contact was 0.42 eV off (root mean square), or 0.38 eV without two partly finished cases. Diamond, SiC, GaN and ZnO were then set aside, as their barriers had been 0.6 to 1.2 eV off in separate checks of changing the contact, and on the other eleven it was 0.30 eV off, against 0.58 eV for predicting none, with barriers that were 0.16 eV too low on average, and nearly 0.4 eV on ZnS, ZnTe and CdTe. The difference between two contacts on one III–V crystal was worse than predicting none, and so was that between two nitrides or other such compounds on Si or Ge. On Ge, counting a later comparison, six of the seven contacts that were calculated under 0.35 eV measure 0.49 to 0.60. The ordered alloys, InAs, GaSb, AlSb, AlP, BP, BAs, BeTe, CdSe, the polar faces of CdS, compound contacts on any of these but Si and Ge, hole barriers, interface energies and the effect of changing the face are unchecked.", "properties": {"electron barrier": {"bar": "missed, with an error in a change of 0.42 eV, against a bar of 0.40 and 1.50 for predicting no change, once two partly finished cases are counted", "least_change_taken_as_resolved": "0.45 eV"}}, "failed": {"a barrier's change between two contacts on one III–V crystal": "an error in a change of 0.22 eV, against a bar of 0.40 and 0.17 for predicting no change", "a barrier's change between two nitrides or other such compounds on Si or Ge": "an error in a change of 0.36 eV, against a bar of 0.40 and 0.26 for predicting no change"}}, "notes": ["arsenic's chemical potential is against its layers as r²SCAN relaxed them, which lie much further apart than in grey arsenic", "every interface is clean and at 0 K; the search lets the outer 3 to 4 Å of each crystal mix, which for a reactive metal can take up most or all of the contact, as that may be only 11 Å thick", "the search is short and can miss the lowest arrangement, and the barriers have no image lowering or band bending", "the k-mesh is shifted to leave out the zone's centre, so states at a band's very edge aren't sampled; a negative barrier means that the Fermi level lies in the band, and its size is rough", "VASP supplied the band edges' small steps from the k-mesh to the true extrema, and the spin–orbit shift", "the learned potential was given Sr in place of Eu"], "caution": "Some of these results are doubtful; see the notes after them.", "electron_barrier_eV": 0.37, "hole_barrier_eV": 1.62, "hse06_band_gap_eV": 1.99, "interface_energy_J_per_m2": -2.05, "interface_energy_with_no_reservoir_J_per_m2": -1.54, "values_are": "means over the cells", "cells_without_a_result": 0, "barrier_standard_error_eV": 0.11, "barrier_standard_error_is": "from these cells' scatter", "chemical_potentials_against_the_elements_eV": {"Al": -0.63, "As": -0.63, "Eu": 0.0}, "cells": [{"contact_face": "(100)", "contact_strains_percent": [0.9, 0.9], "area_angstrom2": 80.6, "formula": "Al40As48Eu19", "electron_barrier_eV": 0.27, "hole_barrier_eV": 1.73, "interface_energy_J_per_m2": -2.04, "k_mesh": [4, 4, 1], "largest_force_eV_per_angstrom": 0.053, "relaxation_settled": true, "thickest_mixed_layer_angstrom": 3.3, "contact_atoms": 19, "contact_atoms_over_3.6_angstrom_from_the_semiconductors": 0, "structure_from_the_learned_potential": {"lattice_angstrom": [[4.014, 8.028, 0.0], [-8.028, 4.014, 0.0], [-2.105, -2.617, 35.205]], "species": ["As", "As", "Eu", "Eu", "Eu", "Eu", "Eu", "Eu", "As", "As", "As", "As", "As", "Al", "Al", "Al", "Al", "Al", "As", "As", "As", "As", "As", "Al", "Al", "Al", "Al", "Al", "As", "As", "As", "As", "As", "Al", "Al", "Al", "Al", "Al", "As", "As", "As", "As", "As", "Al", "Al", "Al", "Al", "Al", "As", "As", "As", "As", "As", "Al", "Al", "Al", "Al", "Al", "As", "As", "As", "As", "As", "Al", "Al", "Al", "Al", "Al", "As", "As", "As", "As", "As", "Al", "Al", "Al", "Al", "Al", "As", "As", "As", "As", "As", "Al", "Al", "Al", "Al", "Al", "As", "As", "As", "As", "As", "Eu", "Eu", "Eu", "Eu", "Eu", "As", "Eu", "Eu", "Eu", "Eu", "Eu", "Eu", "Eu", "Eu"], "cartesian_positions_angstrom": [[1.567, 7.686, -15.979], [-5.209, 6.982, -15.796], [-4.024, 9.901, -15.44], [-5.905, 4.045, -12.696], [1.86, 8.033, -12.774], [-2.019, 4.031, -12.524], [-1.987, 8.042, -12.485], [-6.022, 7.951, -12.757], [-4.045, 10.075, -11.639], [-4.012, 2.015, -11.434], [-0.001, 1.96, -11.581], [0.006, 5.995, -11.471], [-4.004, 6.045, -11.418], [-2.038, 10.078, -9.94], [2.017, 6.017, -9.991], [-1.983, 1.958, -9.935], [-6.027, 6.031, -9.944], [-2.001, 6.013, -9.877], [-6.021, 8.041, -8.547], [-2.014, 8.056, -8.533], [2.025, 7.994, -8.531], [-6.044, 4.034, -8.523], [-1.991, 3.976, -8.524], [-4.024, 8.024, -7.099], [0.006, 8.036, -7.105], [0.013, 4.02, -7.093], [-4.014, 4.004, -7.104], [4.008, 8.026, -7.074], [0.001, 10.033, -5.69], [-4.013, 6.014, -5.696], [-4.015, 10.026, -5.684], [0.002, 2.013, -5.684], [-0.002, 6.028, -5.692], [2.007, 6.021, -4.257], [-2.007, 2.007, -4.257], [-2.007, 6.021, -4.257], [-2.007, 10.034, -4.257], [-6.021, 6.021, -4.257], [2.007, 8.028, -2.838], [-2.007, 4.014, -2.838], [-2.007, 8.028, -2.838], [-6.021, 4.014, -2.838], [2.007, 4.014, -2.838], [-4.014, 8.028, -1.419], [4.014, 8.028, -1.419], [0.0, 4.014, -1.419], [0.0, 8.028, -1.419], [-4.014, 4.014, -1.419], [-4.014, 10.034, 0.0], [0.0, 2.007, 0.0], [0.0, 6.021, 0.0], [-4.014, 2.007, 0.0], [-4.014, 6.021, 0.0], [-2.007, 6.021, 1.419], [-2.007, 10.034, 1.419], [-6.021, 6.021, 1.419], [2.007, 6.021, 1.419], [-2.007, 2.007, 1.419], [-2.007, 8.028, 2.838], [-6.021, 4.014, 2.838], [2.007, 4.014, 2.838], [2.007, 8.028, 2.838], [-2.007, 4.014, 2.838], [0.0, 4.014, 4.257], [0.0, 8.028, 4.257], [-4.014, 4.014, 4.257], [-4.014, 8.028, 4.257], [0.0, 0.0, 4.257], [-0.002, 6.017, 5.688], [-4.017, 2.007, 5.684], [-4.012, 6.024, 5.689], [-4.013, 10.036, 5.694], [0.002, 2.004, 5.693], [-2.003, 10.033, 7.099], [-6.015, 6.017, 7.102], [-2.006, 6.024, 7.096], [2.002, 6.021, 7.097], [-2.012, 2.009, 7.09], [-6.0, 4.007, 8.541], [-1.987, 8.028, 8.539], [-6.024, 8.026, 8.529], [-2.023, 4.015, 8.528], [1.978, 8.035, 8.526], [-8.039, 4.028, 9.892], [-4.003, 8.02, 9.916], [-0.018, 4.02, 9.92], [-3.998, 4.002, 9.977], [0.001, 8.037, 9.985], [-4.01, 10.033, 11.435], [-4.014, 6.014, 11.519], [-0.007, 6.034, 11.52], [-0.017, 2.022, 11.446], [0.016, 10.022, 11.618], [2.095, 7.991, 12.675], [-1.967, 4.022, 12.722], [-6.037, 8.056, 12.58], [-2.065, 8.017, 12.686], [-6.066, 4.038, 12.594], [-2.242, 7.996, 15.779], [4.348, 6.641, 16.594], [0.057, 9.889, 15.548], [3.386, 2.166, 15.96], [-0.013, 5.849, 16.15], [1.805, 7.333, 19.489], [-2.119, 7.699, 18.945], [-0.771, 2.383, 17.507], [-4.213, 3.766, 19.176]]}, "structure_relaxed_in_r2scan": {"lattice_angstrom": [[4.014, 8.028, 0.0], [-8.028, 4.014, 0.0], [-1.382, -2.3, 33.289]], "species": ["As", "As", "Eu", "Eu", "Eu", "Eu", "Eu", "Eu", "As", "As", "As", "As", "As", "Al", "Al", "Al", "Al", "Al", "As", "As", "As", "As", "As", "Al", "Al", "Al", "Al", "Al", "As", "As", "As", "As", "As", "Al", "Al", "Al", "Al", "Al", "As", "As", "As", "As", "As", "Al", "Al", "Al", "Al", "Al", "As", "As", "As", "As", "As", "Al", "Al", "Al", "Al", "Al", "As", "As", "As", "As", "As", "Al", "Al", "Al", "Al", "Al", "As", "As", "As", "As", "As", "Al", "Al", "Al", "Al", "Al", "As", "As", "As", "As", "As", "Al", "Al", "Al", "Al", "Al", "As", "As", "As", "As", "As", "Eu", "Eu", "Eu", "Eu", "Eu", "As", "Eu", "Eu", "Eu", "Eu", "Eu", "Eu", "Eu", "Eu"], "cartesian_positions_angstrom": [[1.793, 7.858, -15.322], [-5.645, 7.587, -15.724], [-3.854, 10.141, -15.485], [-6.048, 3.973, -12.588], [1.994, 7.994, -12.408], [-1.982, 4.038, -12.441], [-1.938, 7.978, -12.627], [-6.035, 8.108, -12.694], [-4.004, 9.984, -11.455], [-4.032, 2.003, -11.47], [0.021, 2.023, -11.516], [0.016, 6.016, -11.342], [-4.021, 6.054, -11.518], [-2.008, 10.014, -9.938], [2.028, 5.973, -9.886], [-2.012, 2.013, -9.931], [-6.008, 6.034, -9.983], [-2.018, 6.051, -9.913], [-6.01, 7.989, -8.495], [-2.015, 8.037, -8.493], [2.029, 8.026, -8.527], [-6.02, 4.022, -8.554], [-2.019, 4.02, -8.527], [-4.014, 8.02, -7.073], [0.012, 8.027, -7.106], [-0.005, 4.009, -7.103], [-4.028, 4.007, -7.111], [4.03, 8.036, -7.108], [-0.0, 10.033, -5.682], [-4.012, 6.006, -5.674], [-4.013, 10.043, -5.679], [-0.0, 2.008, -5.678], [0.002, 6.02, -5.685], [2.007, 6.021, -4.257], [-2.007, 2.007, -4.257], [-2.007, 6.021, -4.257], [-2.007, 10.034, -4.257], [-6.021, 6.021, -4.257], [2.007, 8.028, -2.838], [-2.007, 4.014, -2.838], [-2.007, 8.028, -2.838], [-6.021, 4.014, -2.838], [2.007, 4.014, -2.838], [-4.014, 8.028, -1.419], [4.014, 8.028, -1.419], [0.0, 4.014, -1.419], [0.0, 8.028, -1.419], [-4.014, 4.014, -1.419], [-4.014, 10.034, 0.0], [0.0, 2.007, 0.0], [0.0, 6.021, 0.0], [-4.014, 2.007, 0.0], [-4.014, 6.021, 0.0], [-2.007, 6.021, 1.419], [-2.007, 10.034, 1.419], [-6.021, 6.021, 1.419], [2.007, 6.021, 1.419], [-2.007, 2.007, 1.419], [-2.007, 8.028, 2.838], [-6.021, 4.014, 2.838], [2.007, 4.014, 2.838], [2.007, 8.028, 2.838], [-2.007, 4.014, 2.838], [0.0, 4.014, 4.257], [0.0, 8.028, 4.257], [-4.014, 4.014, 4.257], [-4.014, 8.028, 4.257], [0.0, 0.0, 4.257], [-0.005, 6.021, 5.678], [-4.017, 2.008, 5.684], [-4.012, 6.021, 5.686], [-4.004, 10.032, 5.686], [-0.003, 2.002, 5.683], [-2.001, 10.017, 7.125], [-6.023, 6.007, 7.106], [-2.006, 6.019, 7.115], [2.006, 6.015, 7.09], [-2.011, 2.012, 7.108], [-6.01, 4.001, 8.539], [-2.0, 8.009, 8.562], [-6.042, 8.025, 8.505], [-1.978, 4.016, 8.54], [1.98, 8.021, 8.513], [-8.055, 4.028, 9.907], [-4.056, 8.005, 9.922], [0.027, 4.023, 9.985], [-3.981, 3.996, 9.941], [0.016, 7.993, 9.991], [-4.057, 10.025, 11.403], [-4.017, 6.001, 11.462], [0.029, 5.998, 11.58], [0.014, 2.023, 11.439], [0.024, 10.004, 11.519], [2.068, 8.039, 12.643], [-2.0, 3.977, 12.67], [-5.955, 8.019, 12.803], [-2.085, 8.023, 12.533], [-6.038, 3.988, 12.423], [-2.706, 7.862, 15.476], [4.373, 6.768, 15.714], [-0.231, 9.892, 14.974], [3.604, 1.361, 15.503], [0.019, 6.287, 15.105], [2.312, 7.857, 18.311], [-1.514, 7.799, 18.26], [-1.206, 3.263, 16.987], [-4.996, 3.353, 18.406]]}}, {"contact_face": "(211)", "contact_strains_percent": [4.2, -4.3], "area_angstrom2": 96.7, "formula": "Al48As58Eu26", "electron_barrier_eV": 0.48, "hole_barrier_eV": 1.52, "interface_energy_J_per_m2": -2.06, "k_mesh": [4, 2, 1], "largest_force_eV_per_angstrom": 0.089, "relaxation_settled": true, "thickest_mixed_layer_angstrom": 5.0, "contact_atoms": 26, "contact_atoms_over_3.6_angstrom_from_the_semiconductors": 2, "structure_from_the_learned_potential": {"lattice_angstrom": [[8.028, 0.0, 0.0], [0.0, 12.041, 0.0], [1.45, 3.942, 38.076]], "species": ["As", "Eu", "Eu", "As", "Eu", "Eu", "Eu", "Eu", "Eu", "Eu", "As", "As", "As", "As", "As", "As", "Al", "Al", "Al", "Al", "Al", "Al", "As", "As", "As", "As", "As", "As", "Al", "Al", "Al", "Al", "Al", "Al", "As", "As", "As", "As", "As", "As", "Al", "Al", "Al", "Al", "Al", "Al", "As", "As", "As", "As", "As", "As", "Al", "Al", "Al", "Al", "Al", "Al", "As", "As", "As", "As", "As", "As", "Al", "Al", "Al", "Al", "Al", "Al", "As", "As", "As", "As", "As", "As", "Al", "Al", "Al", "Al", "Al", "Al", "As", "As", "As", "As", "As", "As", "Al", "Al", "Al", "Al", "Al", "Al", "As", "As", "As", "As", "As", "As", "Al", "Al", "Al", "Al", "Al", "Al", "As", "As", "As", "As", "As", "As", "Eu", "Eu", "Eu", "Eu", "Eu", "Eu", "As", "As", "Eu", "Eu", "Eu", "Eu", "Eu", "Eu", "Eu", "Eu", "Eu", "Eu", "Eu", "Eu"], "cartesian_positions_angstrom": [[-0.197, 11.99, -18.3], [4.029, 5.456, -15.357], [8.069, 6.007, -15.283], [3.841, 2.352, -14.843], [2.102, 0.136, -12.834], [5.896, 0.132, -12.844], [2.031, 8.15, -12.628], [6.008, 8.171, -12.723], [5.936, 3.794, -12.576], [2.074, 3.81, -12.516], [8.019, 6.004, -11.715], [-0.009, 10.147, -11.556], [4.02, 10.124, -11.499], [4.027, 6.02, -11.646], [8.013, 1.92, -11.414], [4.016, 1.918, -11.154], [1.979, 10.126, -9.969], [6.048, 10.112, -9.972], [6.044, 6.025, -10.058], [1.989, 6.02, -10.044], [1.971, 1.93, -9.798], [6.049, 1.937, -9.796], [2.003, 8.04, -8.627], [6.028, 8.034, -8.626], [1.986, 4.048, -8.554], [6.045, 4.056, -8.556], [6.042, 11.992, -8.415], [1.984, 11.996, -8.408], [4.018, 8.019, -7.162], [8.027, 8.02, -7.157], [4.019, 4.043, -7.132], [-0.002, 4.054, -7.096], [4.017, 12.026, -7.038], [8.023, 12.011, -7.0], [4.014, 2.033, -5.696], [4.013, 6.035, -5.705], [4.013, 9.995, -5.686], [8.027, 2.031, -5.683], [8.028, 6.047, -5.69], [8.028, 9.982, -5.668], [6.021, 10.034, -4.257], [6.021, 2.007, -4.257], [6.021, 6.021, -4.257], [2.007, 10.034, -4.257], [2.007, 2.007, -4.257], [2.007, 6.021, -4.257], [6.021, 0.0, -2.838], [6.021, 4.014, -2.838], [6.021, 8.028, -2.838], [2.007, 12.041, -2.838], [2.007, 4.014, -2.838], [2.007, 8.028, -2.838], [0.0, 8.028, -1.419], [0.0, 0.0, -1.419], [0.0, 4.014, -1.419], [4.014, 8.028, -1.419], [4.014, 0.0, -1.419], [4.014, 4.014, -1.419], [0.0, 10.034, -0.0], [0.0, 2.007, -0.0], [0.0, 6.021, -0.0], [4.014, 10.034, -0.0], [4.014, 2.007, -0.0], [4.014, 6.021, -0.0], [2.007, 6.021, 1.419], [2.007, 10.034, 1.419], [2.007, 2.007, 1.419], [6.021, 6.021, 1.419], [6.021, 10.034, 1.419], [6.021, 2.007, 1.419], [2.007, 8.028, 2.838], [2.007, 0.0, 2.838], [2.007, 4.014, 2.838], [6.021, 8.028, 2.838], [6.021, 0.0, 2.838], [6.021, 4.014, 2.838], [4.014, 4.014, 4.257], [4.014, 8.028, 4.257], [4.014, 0.0, 4.257], [8.028, 4.014, 4.257], [8.028, 8.028, 4.257], [8.028, 0.0, 4.257], [4.02, 6.028, 5.663], [4.021, 10.034, 5.669], [4.02, 1.998, 5.664], [8.024, 6.024, 5.698], [8.02, 10.034, 5.703], [8.024, 2.002, 5.7], [2.029, 10.029, 7.088], [2.03, 2.012, 7.089], [2.031, 6.018, 7.088], [6.0, 2.006, 7.113], [6.0, 6.024, 7.109], [5.998, 10.033, 7.12], [2.07, 4.015, 8.494], [5.959, 4.016, 8.516], [2.05, 12.032, 8.512], [2.05, 8.03, 8.519], [5.98, 8.032, 8.56], [5.98, 12.034, 8.561], [0.01, 4.021, 9.8], [0.029, 0.003, 9.873], [0.024, 8.026, 9.879], [3.985, 12.036, 10.038], [3.99, 8.032, 10.044], [4.002, 4.017, 10.04], [0.015, 2.058, 11.27], [0.012, 5.978, 11.282], [0.032, 10.03, 11.467], [3.984, 2.055, 11.619], [3.988, 5.974, 11.628], [3.994, 10.031, 11.634], [6.124, 0.098, 12.594], [6.126, 7.927, 12.644], [1.907, 0.096, 12.774], [1.909, 7.928, 12.788], [1.808, 4.012, 12.935], [6.157, 4.008, 12.936], [7.836, 1.648, 14.979], [7.825, 6.284, 15.008], [5.679, 7.543, 16.752], [5.706, 0.253, 16.612], [1.645, 7.446, 17.048], [1.622, 0.375, 16.985], [3.729, 3.818, 17.928], [3.78, 10.077, 19.329], [-0.302, 3.939, 16.982], [-0.263, 9.976, 19.471], [2.842, 1.525, 21.151], [3.083, 6.207, 21.095], [7.013, 1.709, 20.686], [7.105, 6.014, 20.777]]}, "structure_relaxed_in_r2scan": {"lattice_angstrom": [[8.028, 0.0, 0.0], [0.0, 12.041, 0.0], [4.061, 3.915, 35.166]], "species": ["As", "Eu", "Eu", "As", "Eu", "Eu", "Eu", "Eu", "Eu", "Eu", "As", "As", "As", "As", "As", "As", "Al", "Al", "Al", "Al", "Al", "Al", "As", "As", "As", "As", "As", "As", "Al", "Al", "Al", "Al", "Al", "Al", "As", "As", "As", "As", "As", "As", "Al", "Al", "Al", "Al", "Al", "Al", "As", "As", "As", "As", "As", "As", "Al", "Al", "Al", "Al", "Al", "Al", "As", "As", "As", "As", "As", "As", "Al", "Al", "Al", "Al", "Al", "Al", "As", "As", "As", "As", "As", "As", "Al", "Al", "Al", "Al", "Al", "Al", "As", "As", "As", "As", "As", "As", "Al", "Al", "Al", "Al", "Al", "Al", "As", "As", "As", "As", "As", "As", "Al", "Al", "Al", "Al", "Al", "Al", "As", "As", "As", "As", "As", "As", "Eu", "Eu", "Eu", "Eu", "Eu", "Eu", "As", "As", "Eu", "Eu", "Eu", "Eu", "Eu", "Eu", "Eu", "Eu", "Eu", "Eu", "Eu", "Eu"], "cartesian_positions_angstrom": [[-0.969, 12.542, -17.631], [3.774, 5.391, -14.993], [8.151, 5.69, -15.004], [3.959, 2.22, -14.674], [2.147, 0.188, -12.667], [5.927, 0.187, -12.612], [2.035, 8.103, -12.782], [5.986, 8.108, -12.729], [5.965, 3.785, -12.608], [2.04, 3.777, -12.512], [8.023, 5.995, -11.657], [0.01, 10.119, -11.609], [4.011, 10.087, -11.488], [4.004, 5.993, -11.63], [8.028, 1.96, -11.283], [4.024, 1.981, -11.093], [1.982, 10.071, -10.008], [6.05, 10.07, -10.004], [6.034, 6.012, -10.07], [1.984, 6.026, -10.061], [1.973, 1.98, -9.738], [6.066, 1.988, -9.739], [1.996, 8.028, -8.615], [6.028, 8.021, -8.622], [1.99, 4.089, -8.512], [6.037, 4.089, -8.507], [6.044, 11.975, -8.446], [1.987, 11.972, -8.444], [4.013, 8.025, -7.172], [8.025, 8.017, -7.159], [4.013, 4.047, -7.109], [0.001, 4.061, -7.081], [4.016, 12.013, -7.071], [8.028, 12.004, -7.032], [4.014, 2.018, -5.694], [4.014, 6.046, -5.69], [4.014, 10.0, -5.682], [8.027, 2.022, -5.682], [8.027, 6.052, -5.671], [8.027, 9.986, -5.666], [6.021, 10.034, -4.257], [6.021, 2.007, -4.257], [6.021, 6.021, -4.257], [2.007, 10.034, -4.257], [2.007, 2.007, -4.257], [2.007, 6.021, -4.257], [6.021, 0.0, -2.838], [6.021, 4.014, -2.838], [6.021, 8.028, -2.838], [2.007, 12.041, -2.838], [2.007, 4.014, -2.838], [2.007, 8.028, -2.838], [0.0, 8.028, -1.419], [0.0, 0.0, -1.419], [0.0, 4.014, -1.419], [4.014, 8.028, -1.419], [4.014, 0.0, -1.419], [4.014, 4.014, -1.419], [0.0, 10.034, 0.0], [0.0, 2.007, 0.0], [0.0, 6.021, 0.0], [4.014, 10.034, 0.0], [4.014, 2.007, 0.0], [4.014, 6.021, 0.0], [2.007, 6.021, 1.419], [2.007, 10.034, 1.419], [2.007, 2.007, 1.419], [6.021, 6.021, 1.419], [6.021, 10.034, 1.419], [6.021, 2.007, 1.419], [2.007, 8.028, 2.838], [2.007, 0.0, 2.838], [2.007, 4.014, 2.838], [6.021, 8.028, 2.838], [6.021, 0.0, 2.838], [6.021, 4.014, 2.838], [4.014, 4.014, 4.257], [4.014, 8.028, 4.257], [4.014, 0.0, 4.257], [8.028, 4.014, 4.257], [8.028, 8.028, 4.257], [8.028, 0.0, 4.257], [4.008, 6.032, 5.677], [4.008, 10.02, 5.666], [4.01, 2.009, 5.678], [8.037, 6.029, 5.693], [8.039, 10.025, 5.683], [8.036, 2.009, 5.691], [2.022, 10.019, 7.113], [2.018, 2.001, 7.125], [2.021, 6.05, 7.127], [6.016, 2.004, 7.098], [6.012, 6.046, 7.093], [6.014, 10.016, 7.076], [2.039, 4.04, 8.528], [5.998, 4.043, 8.493], [2.038, 12.013, 8.518], [2.023, 8.039, 8.598], [6.012, 8.037, 8.55], [5.993, 12.009, 8.469], [-0.011, 4.048, 9.863], [-0.024, -0.037, 9.846], [-0.023, 8.043, 9.981], [4.046, 12.007, 9.958], [4.049, 8.059, 10.031], [4.04, 4.055, 9.965], [-0.021, 1.984, 11.195], [0.0, 6.002, 11.514], [-0.022, 10.1, 11.501], [4.043, 1.983, 11.41], [4.049, 6.024, 11.593], [4.046, 10.101, 11.579], [6.09, 0.183, 12.88], [6.074, 8.092, 12.72], [1.926, 0.131, 12.656], [1.999, 8.061, 12.532], [1.972, 3.861, 12.517], [6.078, 3.904, 12.606], [7.998, 2.394, 14.582], [9.828, 7.933, 15.463], [7.925, 10.129, 15.914], [5.676, 2.886, 16.34], [4.012, 9.869, 16.037], [2.311, 1.837, 16.136], [4.046, 5.979, 15.132], [6.195, 12.082, 18.538], [0.176, 5.415, 15.401], [1.914, 11.741, 18.763], [4.01, 2.567, 19.795], [5.586, 6.181, 18.722], [8.394, 3.434, 19.041], [10.04, 7.049, 18.414]]}}], "notes_on_the_results": {"notes": ["in cells 1 and 2 the two interfaces together are rich in the semiconductor's anions, as the search could choose among a face's endings and add atoms; a real contact with fewer to draw on could have another barrier", "in cell 1 none of the contact's atoms is clear of the semiconductor's, so the Fermi level is the reacted layer's, which needn't be a metal", "a thin film of so reactive a metal may not keep the strain whose energy is taken out of the interface energy, and that strain energy is worth about 0.01 J/m², or under 1% of the interface energy", "in all of its cells the two crystals have mixed, so the interface isn't abrupt: the barrier there is that of the mixed layer found, and not of the contact's own crystal and face, and the interface energy includes the heat of that reaction, as far as this thin cell and short search let it go", "the search could add or remove atoms at the chemical potentials given, as if from a reservoir, and the interface energy includes what that gained; had the two crystals been their only source, with pure elements left over, the same cells would give −1.54 J/m², or less if those elements reacted in turn", "in cells 1 and 2 the thin contact has sheared, changed its structure or lost its order, as most atoms in its middle have left its crystal's sites, and the interface energy includes what that gained", "the learned potential has this contact's own cell up to 8% from r²SCAN's, so its choice of cells is less sure", "the learned potential has no spin; in r²SCAN the moments were started parallel, and some may have turned over; no other start was tried, though another order may lie lower, and the real crystal may be antiferromagnetic or nonmagnetic"]}, "run_times": ["structure search with the learned potential PET-MAD, 2 runs (107 to 132 atoms): 552 to 672 s each on 16 vCPUs (AMD EPYC).", "r²SCAN relaxation in our DFT code, 2 runs (107 to 132 atoms): 1,312 to 4,287 s each on 16 vCPUs (AMD EPYC).", "r²SCAN single point in our DFT code (107 atoms): 7,882 s on 16 vCPUs (AMD EPYC).", "r²SCAN relaxation of a contact's cell in our DFT code, 3 runs (132 atoms): 503 to 1,591 s each on 32 vCPUs (AMD EPYC).", "r²SCAN single point of a contact's cell in our DFT code (132 atoms): 182 s on 60 vCPUs (AMD EPYC).", "r²SCAN single point of the bulk semiconductor in our DFT code (2 atoms): 6 s on 16 vCPUs (AMD EPYC).", "r²SCAN single points of the bulk references in our DFT code, 3 runs (1 to 2 atoms): 4 to 9 s each on 8 vCPUs (AMD EPYC, Intel Xeon).", "r²SCAN single points of the bulk references in our DFT code (1 atoms): 5 s on 16 vCPUs (AMD EPYC).", "r²SCAN relaxation of the bulk contact, strained and unstrained, in our DFT code, 2 runs (1 atoms): 41 to 123 s each on 4 vCPUs (Intel Xeon)."]}